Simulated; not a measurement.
{"formula": "Ag7ZnF12", "space_group": "R-3", "property": "Bader charges", "method": {"name": "r²SCAN, with Bader's analysis of the density", "program": "our DFT code", "known_error": "In our tests on over 100 crystals, our DFT code's and VASP's mean charges of an element differed by 0.01 e in the median, and by about 0.3 e at most, in perchlorates, where our DFT code's match a calculation with all the electrons."}, "notes": ["Sites are numbered by element in the order of the structure's list, and are given only where an element's atoms differ by 0.05 e or more.", "A Bader charge is not an oxidation state: in a salt it's usually smaller, and in an alloy it also counts how the atoms share the space.", "Our own script averages the atoms' charges, and gives any maximum of the density on a bond between two like atoms of a non-metal or metalloid to those atoms.", "Electrons between the atoms, as in an electride, count as an atom's unless the density has a maximum there.", "The remaining notes are on the crystal's structure and ground state.", "Without a U, r²SCAN can turn an insulating oxide or halide with moments into a metal.", "r²SCAN can give a metal moments that are too large, or that the real one lacks, and can choose the wrong order."], "values": {"mean_charges_e": {"Ag": 0.99, "Zn": 1.48, "F": -0.7}, "charges_of_unlike_sites_e": {"Ag1": 0.89, "Ag2": 1.01, "F1": -0.67, "F2": -0.74}, "mean_basin_volumes_Å3": {"Ag": 20.4, "Zn": 8.2, "F": 15.1}}, "structure": {"cell": {"a": 15.496, "c": 5.872}, "sites": [["Ag", "3a", 0, 0, 0], ["Ag", "18f", 0.0764, 0.246, 0.5065], ["Zn", "3b", 0, 0, 0.5], ["F", "18f", 0.0463, 0.603, 0.0212], ["F", "18f", 0.0461, 0.9235, 0.6989]], "relaxed_in": "r²SCAN", "starting_structure": "a calculated one from the Alexandria database"}, "ground_state": {"method": "r²SCAN", "program": "our DFT code", "energy_above_hull_meV_per_atom": 94, "magnetic_order": "ferromagnetic"}, "notes_on_the_results": {"notes": ["The basins leave out 19% of the cell, where the density is under 0.001 electrons per bohr³.", "The remaining notes are on the crystal's structure and ground state.", "The ground state's Fermi level lies about 0.6 eV below a gap of about 1.4 eV, with 3 holes between them for every 20 atoms."]}, "run_times": {"this_property": ["Our DFT code, r²SCAN single point with Bader charges (20 atoms, 320 k-points, spin-polarised): 72 s on 16 vCPUs (AMD EPYC)."]}}